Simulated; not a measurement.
{"formula": "CaAl2", "space_group": "P6_3/mmc", "property": "electric field gradients and quadrupole couplings", "method": {"name": "r²SCAN", "program": "dft", "known_error": "In our tests on 74 crystals, 83 quadrupole couplings of various elements lay typically 10% from the measured ones, and within 25% four times in five, though small ones can be far off."}, "notes": ["The gradients are for atoms at rest. Vzz is the tensor's principal value of largest size. A coupling is the size of eQVzz/h, for the isotope's tabulated quadrupole moment Q (Stone, IAEA, INDC(NDS)-0833, 2021)."], "caution": "Some of these results are doubtful; see the notes after them.", "values": {"sites": {"Ca": {"Vzz_1e21_V_per_m2": -0.2, "asymmetry": 0.0, "isotope": "43Ca", "quadrupole_coupling_size_MHz": 0.192, "highest_NQR_line_MHz": 0.041}, "Al": {"Vzz_1e21_V_per_m2": 1.47, "asymmetry": 0.0, "Vzz_axis": "along c (towards a neighbouring Al)", "isotope": "27Al", "quadrupole_coupling_size_MHz": 5.21, "highest_NQR_line_MHz": 1.56}}}, "structure": {"cell": {"a": 4.617, "c": 7.351}, "sites": [["Ca", "2b", 0, 0, 0.25], ["Al", "4f", "1/3", "2/3", 0.043]], "relaxed_in": "r²SCAN", "starting_structure": "a calculated one from the Alexandria database"}, "ground_state": {"method": "r²SCAN", "program": "dft", "energy_above_hull_meV_per_atom": 36, "magnetic_order": "none"}, "notes_on_the_results": {"notes": ["By Löwdin's projections, Al's p orbital along the axis of Vzz holds 0.73 electrons, and the two across it 0.81 each on average. These counts move charge from anions to cations, so they compare only between sites with like neighbours, and to about 0.03 electron. In our tests an imbalance of under 0.2 electron followed the gradient poorly.", "At Ca, a coarser mesh of k-points may change the gradient by up to a quarter, or by 0.04 × 10²¹ V/m² where it is small.", "The remaining notes are on the crystal's structure and ground state.", "The crystal lies 36 meV per atom above another structure of this formula, a measured one (COD 1010450) in space group Fd-3m."]}, "run_times": {"this_property": ["r²SCAN single point with electric field gradients (6 atoms, 3,564 k-points): 4 s on 16 vCPUs (Intel Xeon).", "r²SCAN single point with electric field gradients (6 atoms, 1,764 k-points): 10 s on 4 vCPUs (Intel Xeon).", "r²SCAN single point (6 atoms, 847 k-points): 7 s on 4 vCPUs (Intel Xeon).", "Together these used 2.2 vCPU-minutes."]}}